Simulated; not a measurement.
{"formula": "ZnO", "space_group": "F-43m", "property": "self-trapping of a carrier as a small polaron", "of": {"carrier": "electron"}, "method": {"name": "r²SCAN supercell at one k-point, searched from several distortions in PBEsol, with the carrier's self-interaction avoided by taking its energy from an orbital of the distorted, neutral cell and its forces from a run with a twentieth of it", "program": "VASP 6.6.1, with our DFT code for the permittivities", "known_error": "In 34 cases in oxides and halides, of which only three were free holes, it agreed with measurement on whether a carrier traps itself."}, "notes": ["A starting distortion around a single atom was calculated for Zn, and for no other element.", "The remaining notes are on the crystal's structure and ground state.", "A real form can lie above another if it is made at high pressure or temperature. DFT can also misrank two forms, as r²SCAN puts rutile above anatase, and hcp Co above bcc.", "The gap of an oxide of Zn, Cd, In or tetravalent Sn in r²SCAN is often half the real one."], "caution": "The crystal's structure or ground state is in some doubt; see the notes after the results.", "structure": {"cell": {"a": 4.553}, "sites": [["Zn", "4a", 0, 0, 0], ["O", "4c", 0.25, 0.25, 0.25]], "relaxed_in": "r²SCAN", "starting_structure": "a calculated one from the Materials Project"}, "values": {"trapping_energy_eV": 0.0}, "ground_state": {"method": "r²SCAN", "program": "our DFT code", "energy_above_hull_meV_per_atom": 9, "magnetic_order": "none"}, "notes_on_the_results": {"notes": ["The supercell has 54 atoms, and its images lie 9.7 Å apart. In that cell, at one mean-value k-point, away from Γ, VASP relaxed two starting distortions with PBEsol, in which none bound the electron, and then the likeliest of them with r²SCAN. In r²SCAN, at that k-point, the undistorted cell's lowest empty orbital is 57% on O and 43% on Zn, counting only what lies within spheres about the atoms, which would miss much of it if it is s-like.", "No self-trapped electron was found. From the likeliest starting structure it spread too far to count as localised in both functionals, even when the forces that it exerts on the atoms were artificially increased. So the trapping energy is given as 0. A large polaron, wider than the cell, isn't ruled out.", "The remaining notes are on the crystal's structure and ground state.", "The crystal lies 9 meV per atom above another structure of this formula, a measured one (COD 2300450) in space group P6_3mc."]}, "run_times": {"this_property": ["Our DFT code, r²SCAN single point (2 atoms, 7×7×7 k-mesh): 4 s on 4 vCPUs (AMD EPYC).", "Our DFT code, r²SCAN DFPT Γ-point phonons, permittivity and Born charges with their ground state (2 atoms, 10×10×10 k-mesh, further k-points of its own for the field's response): 13 s on 4 vCPUs (AMD EPYC)."]}}